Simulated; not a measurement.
{"formula": "Zr4Co3Cu", "space_group": "Pmm2", "property": "electric field gradients and quadrupole couplings", "method": {"name": "r²SCAN", "program": "dft", "known_error": "In our tests on 74 crystals, none a known magnet or with a U, 83 quadrupole couplings lay typically 10% from the measured ones, but small ones can be far off, and in four salts with nearly degenerate d orbitals Fe's Mössbauer splittings were mostly 1.6 to 3 times too large."}, "notes": ["The gradients are for atoms at rest. Vzz is the tensor's principal value of largest size. A coupling is the size of eQVzz/h, for the isotope's tabulated quadrupole moment Q (Stone, IAEA, INDC(NDS)-0833, 2021). A site's number counts its element's sites in the structure's order.", "The gradients are those of the magnetic state, whose order, uneven filling of the orbitals or slight distortion can give a site a gradient or an asymmetry that the structure's symmetry forbids. Where it makes a site's atoms differ, the largest is given. An NQR line leaves out the hyperfine field of that order, which would split it.", "The remaining notes are on the crystal's structure and ground state.", "r²SCAN puts the magnetic metals Cr, Fe and Co too low in energy beside many of their compounds, so one that has been made can seem unstable, most of all where that element is among its competing phases.", "r²SCAN can give a metal moments that are too large, or that the real one lacks, and can choose the wrong order."], "caution": "Some of these results are doubtful; see the notes after them.", "structure": {"cell": {"a": 3.228, "b": 4.197, "c": 9.828}, "sites": [["Zr", "1a", 0, 0, 0], ["Zr", "1b", 0, 0.5, 0.2908], ["Zr", "1c", 0.5, 0, 0.5048], ["Zr", "1d", 0.5, 0.5, 0.7744], ["Co", "1a", 0, 0, 0.7307], ["Co", "1b", 0, 0.5, 0.5564], ["Co", "1c", 0.5, 0, 0.221], ["Cu", "1d", 0.5, 0.5, 0.064]], "relaxed_in": "r²SCAN", "starting_structure": "a calculated one from the Alexandria database"}, "values": {"sites": {"Zr1": {"Vzz_1e21_V_per_m2": -3.13, "asymmetry": 0.98, "isotope": "91Zr", "quadrupole_coupling_size_MHz": 13.3, "highest_NQR_line_MHz": 3.53}, "Zr2": {"Vzz_1e21_V_per_m2": -1.73, "asymmetry": 0.14, "isotope": "91Zr", "quadrupole_coupling_size_MHz": 7.35, "highest_NQR_line_MHz": 2.2}, "Zr3": {"Vzz_1e21_V_per_m2": -0.93, "asymmetry": 0.48, "isotope": "91Zr", "quadrupole_coupling_size_MHz": 3.94, "highest_NQR_line_MHz": 1.14}, "Zr4": {"Vzz_1e21_V_per_m2": -1.17, "asymmetry": 0.45, "isotope": "91Zr", "quadrupole_coupling_size_MHz": 4.98, "highest_NQR_line_MHz": 1.44}, "Co1": {"Vzz_1e21_V_per_m2": 4.38, "asymmetry": 0.18, "isotope": "59Co", "quadrupole_coupling_size_MHz": 44.5, "highest_NQR_line_MHz": 9.5}, "Co2": {"Vzz_1e21_V_per_m2": 4.71, "asymmetry": 0.31, "isotope": "59Co", "quadrupole_coupling_size_MHz": 47.8, "highest_NQR_line_MHz": 10.1}, "Co3": {"Vzz_1e21_V_per_m2": 4.57, "asymmetry": 0.21, "isotope": "59Co", "quadrupole_coupling_size_MHz": 46.5, "highest_NQR_line_MHz": 9.91}, "Cu": {"Vzz_1e21_V_per_m2": 4.98, "asymmetry": 0.4, "Vzz_axis": "along a", "isotope": "63Cu", "quadrupole_coupling_size_MHz": 26.5, "highest_NQR_line_MHz": 13.6}}}, "ground_state": {"method": "r²SCAN", "program": "dft", "energy_above_hull_meV_per_atom": 66, "magnetic_order": "antiferromagnetic"}, "notes_on_the_results": {"notes": ["By Löwdin's projections, Cu's d orbitals hold 9.63 electrons, and dxy + dx²−y² − (dxz + dyz)/2 − dz² is −0.02, with z along the axis of Vzz. These counts move charge from anions to cations, so they compare only between sites with like neighbours, and to about 0.03 electron. A positive imbalance makes Vzz more positive, but uneven p orbitals, which aren't counted, often outweigh it.", "At Zr1, Zr2, Zr3, Zr4, Co1, Co2 and Co3, a coarser mesh of k-points may change the gradient by up to a quarter, or by 0.04 × 10²¹ V/m² where it is small.", "Where the asymmetry is near 1, Vzz's sign and axis say little."]}, "run_times": {"this_property": ["r²SCAN single point with electric field gradients, 2 runs (16 atoms, spin-polarised): 99 s (780 k-points) and 1.7 min (336 k-points) on 16 vCPUs (AMD EPYC).", "r²SCAN single point (16 atoms, 336 k-points, spin-polarised): 1.8 min on 16 vCPUs (AMD EPYC).", "Together these used 82 vCPU-minutes."]}}